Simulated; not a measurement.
{"formula": "Y3WC3", "space_group": "Cmcm", "property": "electric field gradients and quadrupole couplings", "method": {"name": "r²SCAN", "program": "dft", "known_error": "In our tests on 74 crystals, none a known magnet or with a U, 83 quadrupole couplings lay typically 10% from the measured ones, but small ones can be far off, and in four salts with nearly degenerate d orbitals Fe's Mössbauer splittings were mostly 1.6 to 3 times too large."}, "notes": ["The gradients are for atoms at rest. Vzz is the tensor's principal value of largest size. A site's number counts its element's sites in the structure's order.", "Spin–orbit coupling is left out, which can move the gradients at and beside W. In our tests it moved some heavy elements' by next to nothing, and Bi's in Bi₂Se₃ by over half.", "We haven't compared a gradient at W with measurement, so the known error doesn't cover it.", "The gradients are those of the magnetic state, whose order, uneven filling of the orbitals or slight distortion can give a site a gradient or an asymmetry that the structure's symmetry forbids. Where it makes a site's atoms differ, the largest is given."], "caution": "Some of these results are doubtful; see the notes after them.", "structure": {"cell": {"a": 8.813, "b": 10.609, "c": 5.17}, "sites": [["Y", "4c", 0, 0.1105, 0.25], ["Y", "8g", 0.2149, 0.3843, 0.25], ["W", "4c", 0, 0.6919, 0.25], ["C", "4c", 0, 0.876, 0.25], ["C", "8g", 0.2057, 0.6189, 0.25]], "relaxed_in": "r²SCAN", "starting_structure": "a calculated one from the Alexandria database"}, "values": {"sites": {"Y1": {"Vzz_1e21_V_per_m2": 3.97, "asymmetry": 0.09}, "Y2": {"Vzz_1e21_V_per_m2": -5.49, "asymmetry": 0.62}, "W": {"Vzz_1e21_V_per_m2": 53.8, "asymmetry": 0.76}, "C1": {"Vzz_1e21_V_per_m2": 2.44, "asymmetry": 0.94, "Vzz_axis": "along c"}, "C2": {"Vzz_1e21_V_per_m2": -2.58, "asymmetry": 0.16, "Vzz_axis": "towards a neighbouring W"}}}, "ground_state": {"method": "r²SCAN", "program": "dft", "energy_above_hull_meV_per_atom": 0, "magnetic_order": "ferromagnetic", "kind_of_order_is_decided_in_this_method": false}, "notes_on_the_results": {"notes": ["By Löwdin's projections, C1's p orbital along the axis of Vzz holds 1.06 electrons, and the two across it 1.20 each on average; C2's p orbital along the axis of Vzz holds 1.23 electrons, and the two across it 1.12 each on average. These counts move charge from anions to cations, so they compare only between sites with like neighbours, and to about 0.03 electron. In our tests an imbalance of under 0.2 electron followed the gradient poorly.", "At Y1, Y2 and W, a coarser mesh of k-points may change the gradient by up to a quarter, or by 0.04 × 10²¹ V/m² where it is small.", "Where the asymmetry is near 1, Vzz's sign and axis say little.", "The remaining notes are on the crystal's structure and ground state.", "The magnetic order is undecided, since a rougher run with opposed spins, which are slight within the atomic spheres, ended near or below parallel spins and wasn't followed up. DFT often gives a metal weak moments that the real one lacks, so this one's may not be real."]}, "run_times": {"this_property": ["r²SCAN single point with electric field gradients, 2 runs (14 atoms, spin-polarised): 28 s (360 k-points) and 50 s (720 k-points) on 16 vCPUs (AMD EPYC).", "r²SCAN single point (14 atoms, 360 k-points, spin-polarised): 36 s on 16 vCPUs (AMD EPYC).", "Together these used 30 vCPU-minutes."]}}